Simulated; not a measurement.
{"formula": "CuWO4", "space_group": "P2/c", "property": "core-level binding energy in X-ray photoemission", "of": {"line": "O 1s"}, "method": {"name": "HSE06 without the valence electrons' spin–orbit coupling, with a core electron taken out of one atom in a supercell of 96 atoms, and the valence electrons relaxed (ΔSCF)", "program": "dft", "known_error": "In our tests without moments, this calculation in HSE06 missed 25 measured lines of B to Ti by 0.45 eV on average, mostly on the low side."}, "notes": ["The spins were started in the crystal's antiferromagnetic order.", "Counted from the valence band's top, an energy tells as much of that top as of the atom's charge, and a spectrum that is counted from the Fermi level would lie higher.", "The sites of O are numbered as the structure lists them, and a value without a site is the mean over its atoms.", "The energies are the calculation's own, with no measured line to set their scale. In the supercell, the DFT code's search for a lower state of the electrons was off. Satellites, vibrations and surfaces are left out.", "The remaining notes are on the crystal's structure and ground state.", "r²SCAN can choose the wrong magnetic order, or give one to a crystal that really has none."], "caution": "The crystal's structure or ground state is in some doubt; see the notes after the results.", "structure": {"cell": {"a": 4.684, "b": 5.508, "c": 5.075, "beta": 95.3}, "sites": [["Cu", "2e", 0, 0.1641, 0.25], ["W", "2f", 0.5, 0.6853, 0.25], ["O", "4g", 0.2495, 0.1089, 0.8691], ["O", "4g", 0.2804, 0.3924, 0.4205]], "relaxed_in": "r²SCAN", "starting_structure": "a calculated one from the Materials Project"}, "values": {"binding_energy_from_the_valence_band_top_eV": 526.95, "binding_energy_from_the_valence_band_top_by_site_eV": {"O1": 526.98, "O2": 526.92}, "counted_from": "the valence band's top"}, "ground_state": {"method": "r²SCAN", "program": "dft", "energy_above_hull_meV_per_atom": 16, "magnetic_order": "antiferromagnetic"}, "notes_on_the_results": {"notes": ["The same calculation in plain r²SCAN gives a mean of 528.92 eV. Part of that difference is the core's own, and alike in all of the element's crystals.", "The hole leaves the supercell charged. The DFT code adds 0.33 eV for its periodic images, with the electrons' permittivity of 5.5 to 6.5 that it gives in PBEsol+U.", "The remaining notes are on the crystal's structure and ground state.", "Another structure of this formula, a measured one (COD 2101692) in space group P-1, lies 11 meV per atom below the crystal.", "Without a U, the gap in r²SCAN of a compound with moments on an open d shell can be several times too narrow."]}, "run_times": {"this_property": ["HSE06 single point (24 atoms, 30 k-points, spin-polarised): 41 s on 16 vCPUs (AMD EPYC).", "PBEsol+U DFPT permittivity and Born charges with their ground state (24 atoms, 128 k-points, further k-points of its own for the field's response, spin-polarised): 83 s on 16 vCPUs (AMD EPYC).", "pydefect, image-charge correction: 2 s on 4 vCPUs (AMD EPYC).", "HSE06 ΔSCF core-level binding energy from a ground state and a core-hole run, 2 runs (96 atoms, 8 k-points, spin-polarised): 76 min to 1.9 h each on 32 vCPUs (Intel Xeon).", "r²SCAN single point (24 atoms, 32 k-points, spin-polarised): 14 s on 16 vCPUs (AMD EPYC).", "r²SCAN ΔSCF core-level binding energy from a ground state and a core-hole run, 2 runs (96 atoms, 8 k-points, spin-polarised): 6.8 min each on 16 vCPUs (AMD EPYC).", "Together these used 106 vCPU-hours."]}}